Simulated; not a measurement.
{"formula": "AlVO4", "space_group": "P-1", "property": "point defect", "of": {"defect": "Mg on Al's site", "site": ["Al", "2i", 0.4609, 0.383, 0.7101]}, "method": {"name": "r²SCAN supercell at one k-point, searched from several starting structures in PBEsol, corrected for its size, and set against HSE06's band edges", "program": "VASP 6.6.1, with our DFT code for the band edges and the permittivity, and pydefect 0.10.1 for the correction", "known_error": "Twenty-four acceptors' levels were 0.26 eV from measured ones on average, and mostly too deep, and localised holes were up to 0.8 eV too deep; formation energies were 0.5 eV off for Schottky and Frenkel pairs, nearly all in halides, and a like calculation of neutral oxygen vacancies was 0.8 eV off."}, "notes": ["Only the nearest neighbours are listed, so longer bonds may be left out. In such a compound of V, HSE06's gap may be too wide as well as too narrow, and the levels' depths err with it. The edges' error also passes into the formation energies of charged states, and of those with a shallow or localised carrier.", "The remaining notes are on the crystal's structure and ground state.", "In our tests on thirteen oxides of pentavalent V, the gap in r²SCAN was from 13% narrower than the measured one to 30% wider, and more often wider."], "caution": "Some of these results are doubtful; see the notes after them.", "values": {"host_band_gap_eV": 4.72, "stable_charges": [0, -1], "further_charges_may_be_stable": true, "transition_levels": [{"charges": "0/-1", "above_valence_band_eV": 1.16, "below_conduction_band_eV": 3.55, "kind": "hole localised at the defect"}], "formation_energy_with_fermi_level_at_valence_band_top_eV": {"+1": 2.17, "0": 1.9, "-1": 3.06}, "formation_energy_with_fermi_level_in_mid_gap_eV": 0.7, "growth_for_these_energies": {"favours_the_defect": "most", "chemical_potentials_from_elements_at_0_K_eV": {"Mg": -5.33, "Al": -6.62}, "in_equilibrium_with": ["O₂ gas at 1000 K and 1 bar", "solid Mg₂V₂O₇ from the Materials Project"]}, "unpaired_electrons": {"0": 1, "-1": 0}, "capture_of_a_carrier": {"charge_before": 0, "captures": "electron", "zero_phonon_line_eV": 3.55, "relaxation_energy_eV": 0.83, "mean_phonon_energy_meV": 79, "huang_rhys_factor": 10.5, "classical_barrier_to_nonradiative_capture_eV": 2.24, "emission_peak_if_radiative_eV": 2.73, "emission_width_at_300_K_eV": 0.63}}, "structure": {"cell": {"a": 6.523, "b": 7.744, "c": 9.12, "alpha": 96.21, "beta": 107.21, "gamma": 101.43}, "sites": [["Al", "2i", 0.0372, 0.1926, 0.4924], ["Al", "2i", 0.2509, 0.8003, 0.0918], ["Al", "2i", 0.4609, 0.383, 0.7101], ["V", "2i", 0.0029, 0.4963, 0.7552], ["V", "2i", 0.196, 0.1002, 0.8438], ["V", "2i", 0.4831, 0.1997, 0.3751], ["O", "2i", 0.0426, 0.2007, 0.9255], ["O", "2i", 0.0492, 0.0233, 0.6427], ["O", "2i", 0.0492, 0.349, 0.3522], ["O", "2i", 0.1553, 0.3684, 0.6741], ["O", "2i", 0.1594, 0.5976, 0.9319], ["O", "2i", 0.2486, 0.6353, 0.2365], ["O", "2i", 0.2529, 0.7972, 0.5326], ["O", "2i", 0.2577, 0.935, 0.9342], ["O", "2i", 0.3546, 0.2267, 0.5239], ["O", "2i", 0.3582, 0.0093, 0.246], ["O", "2i", 0.4562, 0.2427, 0.8612], ["O", "2i", 0.4778, 0.3818, 0.2852]], "relaxed_in": "r²SCAN", "starting_structure": "a calculated one from the Materials Project"}, "ground_state": {"method": "r²SCAN", "program": "our DFT code", "energy_above_hull_meV_per_atom": 0, "magnetic_order": "none"}, "notes_on_the_results": {"notes": ["Charges from +1 to −1 were calculated, in a supercell of 108 atoms whose images lie 10.7 Å apart. There, at one mean-value k-point, away from Γ, VASP relaxed ten defect structures with PBEsol, and then, with r²SCAN, the best at each charge that the defect held. A relaxation stops, often at its first step in the second functional, once it is predicted to gain under 4 meV more in the first or 8 meV in the second, and that gain is counted. One that runs out of steps may have up to 50 meV left. The size correction (after Kumagai and Oba) uses a static permittivity of 7.8 to 9.4 by axis. Of three sites it is on the one that is lowest at a charge of −1, by 0.13 and 0.20 eV in PBEsol. Its other charges were started only there, and on another site its levels may differ.", "Aligned by the mean electrostatic potential, HSE06's valence-band top lies 0.73 eV below r²SCAN's, and its conduction-band bottom 0.53 eV above r²SCAN's, whose gap is 3.45 eV with the supercell's settings. Unless it is said below, a deep level stays put while those edges move, so its depth changes by that edge's shift.", "At the level (0/−1) the hole is localised on a pair of O that were 2.73 Å apart. Its energy is taken from the orbital that it empties, in the distorted cell with that orbital filled, since r²SCAN would spread it out, and moves with the valence-band top from r²SCAN to HSE06. It isn't known whether the defect can turn positive, since no starting structure put a second hole into the first one's distortion.", "At a charge of −1, it has 5 O at 1.92 to 2.02 Å, where Al had 5 O at 1.78 to 1.90 Å. At a charge of 0 the defect has the localised hole. It is shared by two O, which close from 2.73 to 2.57 Å and hold 50% and 32% of its orbital.", "At a charge of +1 it or the atoms near it can rearrange, but the best such structure that was found misses being stable by 0.27 eV where it comes nearest: it has 5 O at 1.89 to 2.02 Å, where Al had 5 O at 1.78 to 1.90 Å, and lies 0.3 Å off the site, and one O atom has moved 1.0 Å off its site.", "At a charge of 0 the defect can capture an electron from the conduction-band bottom, which frees 3.55 eV. The atoms then move, by 1.5 amu^½ Å in mass-weighted distance, and give 0.83 eV to phonons, so the emission peaks at 2.73 eV. Of that relaxation, 0.26 eV is the correction for the cell's size, mostly for the ions' polarisation beyond it. The motion and its forces are only those within the cell. By the forces that set off that motion, the phonons' mean energy is 79 meV, and so the Huang–Rhys factor is 11. That makes the band 0.60 eV wide at half its height in the cold, and 0.63 eV at 300 K. The two states' parabolas cross 2.2 eV up, which is the classical barrier to capture without light. Any error in HSE06's gap passes into these energies. Stiff modes rule the phonons' mean energy, so the Huang–Rhys factor is a lower bound. The electron is taken from its band's edge, though by this method it first traps itself in this crystal, by 0.90 eV, which would lower the zero-phonon line by as much. In our tests in GaN, this method's emission peaks were 0.15 to 0.9 eV too low.", "By this method a hole also traps itself in the perfect crystal, by 0.53 eV, so no more than the rest of its depth binds it to the defect.", "O₂ is taken as no richer than at 1000 K and 1 bar, and all else is at 0 K. With the Fermi level less than 1.66 eV below the conduction-band bottom its energy is below zero, so it would form until it had pushed the Fermi level back."]}, "run_times": {"this_property": ["Our DFT code, r²SCAN single point (36 atoms, 24 k-points): 8 s on 16 vCPUs (AMD EPYC).", "Our DFT code, HSE06 single point with band energies (36 atoms, 12 k-points, bands at 4 k-points): 3.2 min on 16 vCPUs (AMD EPYC).", "Our DFT code, r²SCAN single point with band energies (36 atoms, 60 k-points, bands at 4 k-points): 13 s on 16 vCPUs (AMD EPYC).", "Our DFT code, r²SCAN DFPT Γ-point phonons, permittivity and Born charges with their ground state (36 atoms, 24 k-points, further k-points of its own for the field's response): 1.7 min on 16 vCPUs (AMD EPYC).", "pydefect, finite-size charge corrections, 15 runs: 2 to 3 s each on 4 vCPUs, summing to 35 s.", "Its runs, timed or not, include those on the perfect crystal, and any on an element, but not those behind its hull of competing phases."]}}